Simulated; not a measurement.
{"material": "amorphous Nb₀.₆Be₀.₄O₁.₆₃N₀.₁₈ on GaN", "family": "amorphous insulators on GaN and silicon carbide", "design": {"channel": "GaN", "host": "Nb", "guest": "Be", "share": 0.4, "nitrogen": 0.1}, "what": "one periodic stack of amorphous Nb₀.₆Be₀.₄O₁.₆₃N₀.₁₈ and GaN(0001), with two interfaces", "formula": "Be16Ga120Nb24H18N128O73", "method": "Quenched from the melt with the learned potential PET-MAD, and partly relaxed in r²SCAN with the channel's inner planes held. The barriers use this stack's line-up, HSE06 edges for the channel, and dielectric-dependent PBE0 edges for the vibrating glass. The channel is two mirrored halves, whose backs are capped with hydrogen and face each other across a gap.", "check_against_measurements": {"summary": "Barriers for holes were compared with 18 photoemission values from three groups, mostly of simple oxides on GaN. A change of insulator within one group's values was 0.63 eV off, against 1.03 eV for predicting no change, but among the metal oxides alone it was hardly better than predicting no change. Barriers for electrons failed the same check (1.6 eV off, no better than no change), and oxynitrides, the interface's own dipole and the other properties are unchecked.", "properties": {"barrier for holes": {"bar": "missed, with an error in a change of 0.63 eV, where 0.5 was allowed and predicting no change gives 1.03", "least_change_taken_as_resolved": "0.65 eV"}}, "failed": {"barrier for electrons": "an error in a change of 1.63 eV, against a bar of 0.50 and 1.60 for predicting no change"}}, "known_limit": "Against 12 measured cases on GaN and SiC, ten of this method's conduction edges were within about 0.8 eV, as often high as low. MgO's was about 3 eV too low, and that of an oxide of Al and Ti 1.5 eV too high. So a change in the barrier for electrons between insulators was no better than predicting none.", "caveats": ["By our own rule, a cell is partly crystallised if its cations' strongest Bragg peak is over half a perfect crystal's. Glassy ones have 0.15 to 0.4 of it, and some lie between.", "The hybrid's gaps of these glasses can miss those of real films by about 2 eV either way. Silica's is 9.9 eV against a measured 8.9 (Afanas'ev and Stesmans, 2000), and MgO's barriers on GaN are 2.3 eV for holes and 0.1 for electrons, against a measured 1.2 and 2.8 (Supardan and colleagues, 2019)."], "quench_ps": 13.8, "partly_crystallised": false, "strongest_bragg_peak_of_the_cations": 0.31, "barriers_ev": {"electrons": 1.101, "holes": 0.484}, "r2scan_gap_at_one_k_point_ev": 1.634, "largest_force_left_ev_angstrom": 0.127, "structure_from_learned_potential": {"lattice_angstrom": [[9.567, 5.524, 0.0], [-9.567, 5.524, 0.0], [0.0, 0.0, 47.796]], "sites_fractional": [["Ga", 0.0017, 0.504, 0.5905], ["Ga", 0.1656, 0.8394, 0.5889], ["Ga", 0.0015, 0.009, 0.5872], ["Ga", 0.1778, 0.3431, 0.586], ["Ga", 0.3391, 0.676, 0.5869], ["Ga", 0.3322, 0.1721, 0.5887], ["Ga", 0.5098, 0.5079, 0.5821], ["Ga", 0.6682, 0.8408, 0.5841], ["Ga", 0.5042, 0.0054, 0.5869], ["Ga", 0.6592, 0.3307, 0.5878], ["Ga", 0.8362, 0.6755, 0.5872], ["Ga", 0.8382, 0.1734, 0.5833], ["N", 0.1663, 0.6714, 0.5757], ["N", 0.3347, 0.0048, 0.5756], ["N", 0.1689, 0.1719, 0.5734], ["N", 0.3399, 0.5099, 0.5726], ["N", 0.5017, 0.8407, 0.5719], ["N", 0.4979, 0.3333, 0.5726], ["N", 0.674, 0.6766, 0.5717], ["N", 0.8372, 0.0065, 0.5721], ["N", 0.6688, 0.1716, 0.5725], ["N", 0.8318, 0.5015, 0.5765], ["N", 0.0023, 0.8413, 0.5736], ["N", 0.0091, 0.3433, 0.5743], ["Ga", 0.1663, 0.6673, 0.5338], ["Ga", 0.3333, 0.0004, 0.5337], ["Ga", 0.1672, 0.167, 0.5328], ["Ga", 0.3337, 0.5015, 0.5321], ["Ga", 0.4999, 0.8342, 0.532], ["Ga", 0.4994, 0.3317, 0.5322], ["Ga", 0.6685, 0.6685, 0.5315], ["Ga", 0.8344, 0.0005, 0.5318], ["Ga", 0.6659, 0.1668, 0.5322], ["Ga", 0.8332, 0.4998, 0.534], ["Ga", 0.0006, 0.8346, 0.533], ["Ga", 0.0021, 0.3359, 0.5328], ["N", 0.0, 0.5, 0.5193], ["N", 0.1667, 0.8333, 0.5193], ["N", 0.0, 0.0, 0.5193], ["N", 0.1667, 0.3333, 0.5193], ["N", 0.3333, 0.6667, 0.5193], ["N", 0.3333, 0.1667, 0.5193], ["N", 0.5, 0.5, 0.5193], ["N", 0.6667, 0.8333, 0.5193], ["N", 0.5, 0.0, 0.5193], ["N", 0.6667, 0.3333, 0.5193], ["N", 0.8333, 0.6667, 0.5193], ["N", 0.8333, 0.1667, 0.5193], ["Ga", 0.0, 0.5, 0.4784], ["Ga", 0.1667, 0.8333, 0.4784], ["Ga", 0.0, 0.0, 0.4784], ["Ga", 0.1667, 0.3333, 0.4784], ["Ga", 0.3333, 0.6667, 0.4784], ["Ga", 0.3333, 0.1667, 0.4784], ["Ga", 0.5, 0.5, 0.4784], ["Ga", 0.6667, 0.8333, 0.4784], ["Ga", 0.5, 0.0, 0.4784], ["Ga", 0.6667, 0.3333, 0.4784], ["Ga", 0.8333, 0.6667, 0.4784], ["Ga", 0.8333, 0.1667, 0.4784], ["N", 0.1667, 0.6667, 0.465], ["N", 0.3333, 1.0, 0.465], ["N", 0.1667, 0.1667, 0.465], ["N", 0.3333, 0.5, 0.465], ["N", 0.5, 0.8333, 0.465], ["N", 0.5, 0.3333, 0.465], ["N", 0.6667, 0.6667, 0.465], ["N", 0.8333, 1.0, 0.465], ["N", 0.6667, 0.1667, 0.465], ["N", 0.8333, 0.5, 0.465], ["N", 0.0, 0.8333, 0.465], ["N", 1.0, 0.3333, 0.465], ["Ga", 0.1667, 0.6667, 0.424], ["Ga", 0.3333, 1.0, 0.424], ["Ga", 0.1667, 0.1667, 0.424], ["Ga", 0.3333, 0.5, 0.424], ["Ga", 0.5, 0.8333, 0.424], ["Ga", 0.5, 0.3333, 0.424], ["Ga", 0.6667, 0.6667, 0.424], ["Ga", 0.8333, 1.0, 0.424], ["Ga", 0.6667, 0.1667, 0.424], ["Ga", 0.8333, 0.5, 0.424], ["Ga", 0.0, 0.8333, 0.424], ["Ga", 1.0, 0.3333, 0.424], ["N", 0.0, 0.5, 0.4106], ["N", 0.1667, 0.8333, 0.4106], ["N", 0.0, 0.0, 0.4106], ["N", 0.1667, 0.3333, 0.4106], ["N", 0.3333, 0.6667, 0.4106], ["N", 0.3333, 0.1667, 0.4106], ["N", 0.5, 0.5, 0.4106], ["N", 0.6667, 0.8333, 0.4106], ["N", 0.5, 0.0, 0.4106], ["N", 0.6667, 0.3333, 0.4106], ["N", 0.8333, 0.6667, 0.4106], ["N", 0.8333, 0.1667, 0.4106], ["Ga", 0.0, 0.5, 0.3697], ["Ga", 0.1667, 0.8333, 0.3697], ["Ga", 0.0, 0.0, 0.3697], ["Ga", 0.1667, 0.3333, 0.3697], ["Ga", 0.3333, 0.6667, 0.3697], ["Ga", 0.3333, 0.1667, 0.3697], ["Ga", 0.5, 0.5, 0.3697], ["Ga", 0.6667, 0.8333, 0.3697], ["Ga", 0.5, 0.0, 0.3697], ["Ga", 0.6667, 0.3333, 0.3697], ["Ga", 0.8333, 0.6667, 0.3697], ["Ga", 0.8333, 0.1667, 0.3697], ["N", 0.1667, 0.6667, 0.3563], ["N", 0.3333, 1.0, 0.3563], ["N", 0.1667, 0.1667, 0.3563], ["N", 0.3333, 0.5, 0.3563], ["N", 0.5, 0.8333, 0.3563], ["N", 0.5, 0.3333, 0.3563], ["N", 0.6667, 0.6667, 0.3563], ["N", 0.8333, 1.0, 0.3563], ["N", 0.6667, 0.1667, 0.3563], ["N", 0.8333, 0.5, 0.3563], ["N", 0.0, 0.8333, 0.3563], ["N", 1.0, 0.3333, 0.3563], ["H", 0.3333, 1.0, 0.3349], ["H", 0.1667, 0.1667, 0.3349], ["H", 0.3333, 0.5, 0.3349], ["H", 0.5, 0.8333, 0.3349], ["H", 0.6667, 0.6667, 0.3349], ["H", 0.6667, 0.1667, 0.3349], ["H", 0.8333, 0.5, 0.3349], ["H", 0.0, 0.8333, 0.3349], ["H", 1.0, 0.3333, 0.3349], ["Ga", 0.0013, 0.505, 0.0011], ["Ga", 0.1702, 0.8456, 0.9989], ["Ga", 0.0012, 0.0023, 0.9998], ["Ga", 0.1695, 0.3374, 0.9997], ["Ga", 0.3387, 0.6708, 0.9991], ["Ga", 0.3409, 0.1692, 0.0], ["Ga", 0.5008, 0.503, 0.0007], ["Ga", 0.6687, 0.8401, 0.0011], ["Ga", 0.4973, 0.9961, 0.9999], ["Ga", 0.671, 0.336, 0.002], ["Ga", 0.8396, 0.6704, 0.0], ["Ga", 0.8344, 0.1675, 0.0044], ["N", 0.1702, 0.6742, 0.0112], ["N", 0.3368, 0.0041, 0.0146], ["N", 0.1721, 0.171, 0.0118], ["N", 0.3342, 0.5025, 0.0131], ["N", 0.5014, 0.8346, 0.0145], ["N", 0.5036, 0.3376, 0.0141], ["N", 0.6702, 0.6706, 0.0119], ["N", 0.8375, 0.0028, 0.0152], ["N", 0.6642, 0.1651, 0.0134], ["N", 0.8358, 0.5031, 0.0145], ["N", 0.0019, 0.8369, 0.0138], ["N", 0.0038, 0.3385, 0.0142], ["Ga", 0.1679, 0.6687, 0.0534], ["Ga", 0.3337, 0.0004, 0.0546], ["Ga", 0.1675, 0.1671, 0.0537], ["Ga", 0.3333, 0.5005, 0.0542], ["Ga", 0.5, 0.8336, 0.0546], ["Ga", 0.4999, 0.3335, 0.0546], ["Ga", 0.6675, 0.6673, 0.0539], ["Ga", 0.8342, 0.9996, 0.0552], ["Ga", 0.6651, 0.1657, 0.0547], ["Ga", 0.8338, 0.5007, 0.0549], ["Ga", 0.0007, 0.8339, 0.0542], ["Ga", 0.0014, 0.3347, 0.0549], ["N", 0.0, 0.5, 0.0677], ["N", 0.1667, 0.8333, 0.0677], ["N", 0.0, 0.0, 0.0677], ["N", 0.1667, 0.3333, 0.0677], ["N", 0.3333, 0.6667, 0.0677], ["N", 0.3333, 0.1667, 0.0677], ["N", 0.5, 0.5, 0.0677], ["N", 0.6667, 0.8333, 0.0677], ["N", 0.5, 0.0, 0.0677], ["N", 0.6667, 0.3333, 0.0677], ["N", 0.8333, 0.6667, 0.0677], ["N", 0.8333, 0.1667, 0.0677], ["Ga", 0.0, 0.5, 0.1087], ["Ga", 0.1667, 0.8333, 0.1087], ["Ga", 0.0, 0.0, 0.1087], ["Ga", 0.1667, 0.3333, 0.1087], ["Ga", 0.3333, 0.6667, 0.1087], ["Ga", 0.3333, 0.1667, 0.1087], ["Ga", 0.5, 0.5, 0.1087], ["Ga", 0.6667, 0.8333, 0.1087], ["Ga", 0.5, 0.0, 0.1087], ["Ga", 0.6667, 0.3333, 0.1087], ["Ga", 0.8333, 0.6667, 0.1087], ["Ga", 0.8333, 0.1667, 0.1087], ["N", 0.1667, 0.6667, 0.1221], ["N", 0.3333, 1.0, 0.1221], ["N", 0.1667, 0.1667, 0.1221], ["N", 0.3333, 0.5, 0.1221], ["N", 0.5, 0.8333, 0.1221], ["N", 0.5, 0.3333, 0.1221], ["N", 0.6667, 0.6667, 0.1221], ["N", 0.8333, 1.0, 0.1221], ["N", 0.6667, 0.1667, 0.1221], ["N", 0.8333, 0.5, 0.1221], ["N", 0.0, 0.8333, 0.1221], ["N", 1.0, 0.3333, 0.1221], ["Ga", 0.1667, 0.6667, 0.163], ["Ga", 0.3333, 1.0, 0.163], ["Ga", 0.1667, 0.1667, 0.163], ["Ga", 0.3333, 0.5, 0.163], ["Ga", 0.5, 0.8333, 0.163], ["Ga", 0.5, 0.3333, 0.163], ["Ga", 0.6667, 0.6667, 0.163], ["Ga", 0.8333, 1.0, 0.163], ["Ga", 0.6667, 0.1667, 0.163], ["Ga", 0.8333, 0.5, 0.163], ["Ga", 0.0, 0.8333, 0.163], ["Ga", 1.0, 0.3333, 0.163], ["N", 0.0, 0.5, 0.1764], ["N", 0.1667, 0.8333, 0.1764], ["N", 0.0, 0.0, 0.1764], ["N", 0.1667, 0.3333, 0.1764], ["N", 0.3333, 0.6667, 0.1764], ["N", 0.3333, 0.1667, 0.1764], ["N", 0.5, 0.5, 0.1764], ["N", 0.6667, 0.8333, 0.1764], ["N", 0.5, 0.0, 0.1764], ["N", 0.6667, 0.3333, 0.1764], ["N", 0.8333, 0.6667, 0.1764], ["N", 0.8333, 0.1667, 0.1764], ["Ga", 0.0, 0.5, 0.2174], ["Ga", 0.1667, 0.8333, 0.2174], ["Ga", 0.0, 0.0, 0.2174], ["Ga", 0.1667, 0.3333, 0.2174], ["Ga", 0.3333, 0.6667, 0.2174], ["Ga", 0.3333, 0.1667, 0.2174], ["Ga", 0.5, 0.5, 0.2174], ["Ga", 0.6667, 0.8333, 0.2174], ["Ga", 0.5, 0.0, 0.2174], ["Ga", 0.6667, 0.3333, 0.2174], ["Ga", 0.8333, 0.6667, 0.2174], ["Ga", 0.8333, 0.1667, 0.2174], ["N", 0.1667, 0.6667, 0.2307], ["N", 0.3333, 1.0, 0.2307], ["N", 0.1667, 0.1667, 0.2307], ["N", 0.3333, 0.5, 0.2307], ["N", 0.5, 0.8333, 0.2307], ["N", 0.5, 0.3333, 0.2307], ["N", 0.6667, 0.6667, 0.2307], ["N", 0.8333, 1.0, 0.2307], ["N", 0.6667, 0.1667, 0.2307], ["N", 0.8333, 0.5, 0.2307], ["N", 0.0, 0.8333, 0.2307], ["N", 1.0, 0.3333, 0.2307], ["H", 0.3333, 1.0, 0.2521], ["H", 0.1667, 0.1667, 0.2521], ["H", 0.3333, 0.5, 0.2521], ["H", 0.5, 0.8333, 0.2521], ["H", 0.6667, 0.6667, 0.2521], ["H", 0.6667, 0.1667, 0.2521], ["H", 0.8333, 0.5, 0.2521], ["H", 0.0, 0.8333, 0.2521], ["H", 1.0, 0.3333, 0.2521], ["O", 0.1813, 0.8465, 0.796], ["O", 0.2373, 0.3621, 0.624], ["Nb", 0.6727, 0.5134, 0.7542], ["O", 0.7306, 0.042, 0.8662], ["N", 0.7025, 0.5181, 0.6687], ["Nb", 0.9686, 0.0669, 0.7418], ["Nb", 0.4309, 0.4943, 0.6987], ["O", 0.6807, 0.356, 0.9631], ["O", 0.126, 0.0368, 0.6723], ["O", 0.2228, 0.5721, 0.6677], ["Nb", 0.8355, 0.9874, 0.941], ["N", 0.0928, 0.2483, 0.7255], ["O", 0.5319, 0.8219, 0.9053], ["O", 0.6414, 0.1161, 0.9105], ["Nb", 0.6951, 0.1566, 0.6455], ["Nb", 0.1642, 0.8266, 0.8977], ["Be", 0.8543, 0.5801, 0.6894], ["Be", 0.8174, 0.941, 0.6374], ["O", 0.879, 0.6649, 0.9623], ["O", 0.0464, 0.4666, 0.7558], ["N", 0.9904, 0.0377, 0.6273], ["O", 0.6918, 0.4923, 0.9202], ["N", 0.2771, 0.3417, 0.7709], ["O", 0.3908, 0.176, 0.9615], ["O", 0.5376, 0.5098, 0.6202], ["O", 0.9034, 0.2779, 0.8531], ["Be", 0.4606, 0.219, 0.6413], ["O", 0.4469, 0.0835, 0.8555], ["Nb", 0.9863, 0.9728, 0.8349], ["O", 0.7725, 0.317, 0.6682], ["O", 0.8348, 0.7136, 0.6251], ["O", 0.3197, 0.3112, 0.6824], ["Nb", 0.0375, 0.4544, 0.6656], ["O", 0.7848, 0.8527, 0.9143], ["Nb", 0.1396, 0.1878, 0.65], ["O", 0.6725, 0.8624, 0.6226], ["O", 0.6874, 0.3008, 0.8761], ["O", 0.5299, 0.9972, 0.6259], ["O", 0.6158, 0.6807, 0.6934], ["O", 0.9686, 0.6711, 0.905], ["O", 0.7168, 0.0454, 0.6715], ["Be", 0.654, 0.3533, 0.6711], ["O", 0.0772, 0.7637, 0.7414], ["Nb", 0.029, 0.8495, 0.7724], ["Be", 0.3912, 0.4636, 0.6328], ["Be", 0.8363, 0.1012, 0.7956], ["O", 0.3593, 0.1253, 0.7982], ["O", 0.5314, 0.4454, 0.7207], ["O", 0.3768, 0.6843, 0.9617], ["O", 0.3252, 0.5368, 0.7222], ["Nb", 0.4047, 0.811, 0.933], ["O", 0.8834, 0.9056, 0.8662], ["O", 0.4542, 0.2671, 0.9082], ["Nb", 0.8697, 0.5501, 0.9329], ["Nb", 0.6539, 0.8739, 0.6951], ["O", 0.7114, 0.0894, 0.8114], ["O", 0.2044, 0.849, 0.8598], ["O", 0.8088, 0.8491, 0.663], ["Be", 0.3074, 0.8186, 0.7869], ["O", 0.7935, 0.5375, 0.7206], ["O", 0.4428, 0.5595, 0.6587], ["O", 0.1779, 0.0548, 0.839], ["O", 0.4492, 0.9645, 0.9624], ["Be", 0.3898, 0.2228, 0.6958], ["Nb", 0.5112, 0.1482, 0.8915], ["Be", 0.6993, 0.7984, 0.7707], ["Nb", 0.8148, 0.2437, 0.8862], ["O", 0.4983, 0.2292, 0.6732], ["O", 0.5488, 0.3425, 0.7693], ["N", 0.9834, 0.9914, 0.9604], ["O", 0.6004, 0.2632, 0.6244], ["O", 0.1482, 0.3532, 0.9604], ["O", 0.9207, 0.1721, 0.9157], ["O", 0.4844, 0.472, 0.9619], ["Nb", 0.6839, 0.8581, 0.8792], ["O", 0.366, 0.9882, 0.9154], ["O", 0.8566, 0.578, 0.7696], ["O", 0.9413, 0.8288, 0.8104], ["O", 0.68, 0.8912, 0.9641], ["O", 0.8933, 0.1355, 0.7665], ["O", 0.8362, 0.1897, 0.6219], ["Nb", 0.3383, 0.2127, 0.7638], ["O", 0.0459, 0.2748, 0.6654], ["O", 0.8478, 0.1751, 0.9652], ["O", 0.0012, 0.4965, 0.6296], ["N", 0.1243, 0.0363, 0.7617], ["Be", 0.489, 0.8139, 0.7566], ["O", 0.3592, 0.1756, 0.7267], ["Nb", 0.1821, 0.4037, 0.7473], ["O", 0.5006, 0.8116, 0.6673], ["Be", 0.5813, 0.9539, 0.8017], ["O", 0.1285, 0.8475, 0.6268], ["O", 0.4254, 0.9158, 0.8096], ["O", 0.6003, 0.732, 0.8542], ["Be", 0.3733, 0.667, 0.6555], ["O", 0.3188, 0.1791, 0.628], ["Be", 0.0875, 0.9454, 0.9451], ["Nb", 0.3109, 0.9904, 0.8261], ["O", 0.8592, 0.8607, 0.7614], ["O", 0.6229, 0.6387, 0.7654], ["O", 0.3869, 0.7094, 0.6235], ["Be", 0.3466, 0.0167, 0.9505], ["O", 0.1104, 0.9463, 0.9137], ["O", 0.3393, 0.754, 0.7636], ["O", 0.1885, 0.9142, 0.9626], ["O", 0.9643, 0.7333, 0.6788], ["Be", 0.5238, 0.8513, 0.6343], ["Nb", 0.667, 0.6423, 0.6519], ["Nb", 0.0075, 0.8618, 0.6519], ["O", 0.9751, 0.4789, 0.9619], ["Be", 0.8083, 0.1274, 0.8379], ["O", 0.6122, 0.8674, 0.7792], ["Nb", 0.9781, 0.5704, 0.7368], ["Nb", 0.5315, 0.3572, 0.9435], ["N", 0.9861, 0.5241, 0.6977], ["Nb", 0.9843, 0.322, 0.9442], ["O", 0.8411, 0.9779, 0.7128], ["O", 0.918, 0.4016, 0.9133], ["O", 0.5561, 0.8555, 0.726], ["O", 0.9266, 0.0933, 0.8206], ["N", 0.2315, 0.7167, 0.9167]]}, "structure_after_r2scan": {"lattice_angstrom": [[9.567, 5.524, 0.0], [-9.567, 5.524, 0.0], [0.0, 0.0, 47.796]], "sites_fractional": [["Ga", 0.997, 0.4975, 0.5903], ["Ga", 0.1606, 0.8324, 0.5891], ["Ga", 0.9964, 0.0015, 0.5876], ["Ga", 0.1725, 0.3356, 0.5861], ["Ga", 0.3346, 0.6682, 0.5865], ["Ga", 0.3276, 0.1656, 0.5884], ["Ga", 0.5053, 0.5022, 0.5825], ["Ga", 0.6644, 0.8348, 0.5842], ["Ga", 0.4999, 0.9988, 0.5874], ["Ga", 0.6547, 0.3231, 0.5883], ["Ga", 0.8311, 0.6689, 0.5878], ["Ga", 0.8334, 0.1669, 0.5843], ["N", 0.1625, 0.6655, 0.5756], ["N", 0.3307, 0.9984, 0.5756], ["N", 0.1639, 0.1649, 0.5734], ["N", 0.3351, 0.5023, 0.5725], ["N", 0.4978, 0.8347, 0.572], ["N", 0.4946, 0.328, 0.5728], ["N", 0.6697, 0.6707, 0.5719], ["N", 0.8333, 0.0011, 0.5723], ["N", 0.6649, 0.165, 0.5728], ["N", 0.8273, 0.4957, 0.5765], ["N", 0.9977, 0.8346, 0.5738], ["N", 0.0038, 0.3362, 0.5744], ["Ga", 0.1657, 0.6666, 0.5338], ["Ga", 0.3328, 0.9996, 0.5338], ["Ga", 0.1664, 0.166, 0.5328], ["Ga", 0.3331, 0.5006, 0.5321], ["Ga", 0.4996, 0.8339, 0.5321], ["Ga", 0.4992, 0.3313, 0.5324], ["Ga", 0.6682, 0.6679, 0.5318], ["Ga", 0.8341, 0.0002, 0.5321], ["Ga", 0.6657, 0.1662, 0.5325], ["Ga", 0.8323, 0.4991, 0.5341], ["Ga", 0.9998, 0.8338, 0.5332], ["Ga", 0.0012, 0.3347, 0.5331], ["N", 0.0, 0.5, 0.5193], ["N", 0.1667, 0.8333, 0.5193], ["N", 0.0, 0.0, 0.5193], ["N", 0.1667, 0.3333, 0.5193], ["N", 0.3333, 0.6667, 0.5193], ["N", 0.3333, 0.1667, 0.5193], ["N", 0.5, 0.5, 0.5193], ["N", 0.6667, 0.8333, 0.5193], ["N", 0.5, 0.0, 0.5193], ["N", 0.6667, 0.3333, 0.5193], ["N", 0.8333, 0.6667, 0.5193], ["N", 0.8333, 0.1667, 0.5193], ["Ga", 0.0, 0.5, 0.4784], ["Ga", 0.1667, 0.8333, 0.4784], ["Ga", 0.0, 0.0, 0.4784], ["Ga", 0.1667, 0.3333, 0.4784], ["Ga", 0.3333, 0.6667, 0.4784], ["Ga", 0.3333, 0.1667, 0.4784], ["Ga", 0.5, 0.5, 0.4784], ["Ga", 0.6667, 0.8333, 0.4784], ["Ga", 0.5, 0.0, 0.4784], ["Ga", 0.6667, 0.3333, 0.4784], ["Ga", 0.8333, 0.6667, 0.4784], ["Ga", 0.8333, 0.1667, 0.4784], ["N", 0.1667, 0.6667, 0.465], ["N", 0.3333, 1.0, 0.465], ["N", 0.1667, 0.1667, 0.465], ["N", 0.3333, 0.5, 0.465], ["N", 0.5, 0.8333, 0.465], ["N", 0.5, 0.3333, 0.465], ["N", 0.6667, 0.6667, 0.465], ["N", 0.8333, 1.0, 0.465], ["N", 0.6667, 0.1667, 0.465], ["N", 0.8333, 0.5, 0.465], ["N", 0.0, 0.8333, 0.465], ["N", 1.0, 0.3333, 0.465], ["Ga", 0.1667, 0.6667, 0.424], ["Ga", 0.3333, 1.0, 0.424], ["Ga", 0.1667, 0.1667, 0.424], ["Ga", 0.3333, 0.5, 0.424], ["Ga", 0.5, 0.8333, 0.424], ["Ga", 0.5, 0.3333, 0.424], ["Ga", 0.6667, 0.6667, 0.424], ["Ga", 0.8333, 1.0, 0.424], ["Ga", 0.6667, 0.1667, 0.424], ["Ga", 0.8333, 0.5, 0.424], ["Ga", 0.0, 0.8333, 0.424], ["Ga", 1.0, 0.3333, 0.424], ["N", 0.0, 0.5, 0.4106], ["N", 0.1667, 0.8333, 0.4106], ["N", 0.0, 0.0, 0.4106], ["N", 0.1667, 0.3333, 0.4106], ["N", 0.3333, 0.6667, 0.4106], ["N", 0.3333, 0.1667, 0.4106], ["N", 0.5, 0.5, 0.4106], ["N", 0.6667, 0.8333, 0.4106], ["N", 0.5, 0.0, 0.4106], ["N", 0.6667, 0.3333, 0.4106], ["N", 0.8333, 0.6667, 0.4106], ["N", 0.8333, 0.1667, 0.4106], ["Ga", 0.0, 0.5, 0.3697], ["Ga", 0.1667, 0.8333, 0.3697], ["Ga", 0.0, 0.0, 0.3697], ["Ga", 0.1667, 0.3333, 0.3697], ["Ga", 0.3333, 0.6667, 0.3697], ["Ga", 0.3333, 0.1667, 0.3697], ["Ga", 0.5, 0.5, 0.3697], ["Ga", 0.6667, 0.8333, 0.3697], ["Ga", 0.5, 0.0, 0.3697], ["Ga", 0.6667, 0.3333, 0.3697], ["Ga", 0.8333, 0.6667, 0.3697], ["Ga", 0.8333, 0.1667, 0.3697], ["N", 0.1667, 0.6667, 0.3563], ["N", 0.3333, 1.0, 0.3563], ["N", 0.1667, 0.1667, 0.3563], ["N", 0.3333, 0.5, 0.3563], ["N", 0.5, 0.8333, 0.3563], ["N", 0.5, 0.3333, 0.3563], ["N", 0.6667, 0.6667, 0.3563], ["N", 0.8333, 1.0, 0.3563], ["N", 0.6667, 0.1667, 0.3563], ["N", 0.8333, 0.5, 0.3563], ["N", 0.0, 0.8333, 0.3563], ["N", 1.0, 0.3333, 0.3563], ["H", 0.3333, 1.0, 0.3349], ["H", 0.1667, 0.1667, 0.3349], ["H", 0.3333, 0.5, 0.3349], ["H", 0.5, 0.8333, 0.3349], ["H", 0.6667, 0.6667, 0.3349], ["H", 0.6667, 0.1667, 0.3349], ["H", 0.8333, 0.5, 0.3349], ["H", 0.0, 0.8333, 0.3349], ["H", 1.0, 0.3333, 0.3349], ["Ga", 0.9996, 0.5003, 0.0004], ["Ga", 0.1691, 0.8416, 0.9989], ["Ga", 0.0001, 0.9989, 0.9993], ["Ga", 0.1683, 0.3346, 0.9996], ["Ga", 0.3381, 0.6681, 0.9995], ["Ga", 0.3398, 0.1656, 0.9998], ["Ga", 0.499, 0.4994, 1.0], ["Ga", 0.6671, 0.8371, 0.0009], ["Ga", 0.4965, 0.9932, 0.9999], ["Ga", 0.6694, 0.3332, 0.0013], ["Ga", 0.8388, 0.6669, 0.9995], ["Ga", 0.8335, 0.1648, 0.0038], ["N", 0.1684, 0.67, 0.0112], ["N", 0.3357, 0.001, 0.0146], ["N", 0.1711, 0.168, 0.0117], ["N", 0.3334, 0.4993, 0.0132], ["N", 0.5009, 0.8324, 0.0147], ["N", 0.5026, 0.3348, 0.0138], ["N", 0.669, 0.6672, 0.0115], ["N", 0.8367, 0.0002, 0.0149], ["N", 0.6639, 0.1632, 0.0132], ["N", 0.8347, 0.4997, 0.0142], ["N", 0.0007, 0.8335, 0.0137], ["N", 0.0026, 0.3352, 0.0141], ["Ga", 0.1673, 0.668, 0.0533], ["Ga", 0.3335, 0.0001, 0.0545], ["Ga", 0.1674, 0.1667, 0.0535], ["Ga", 0.3332, 0.5, 0.0541], ["Ga", 0.5, 0.8335, 0.0547], ["Ga", 0.4999, 0.3332, 0.0544], ["Ga", 0.6673, 0.6668, 0.0536], ["Ga", 0.8341, 0.9994, 0.055], ["Ga", 0.6651, 0.1656, 0.0544], ["Ga", 0.8337, 0.5003, 0.0546], ["Ga", 0.0004, 0.8335, 0.0541], ["Ga", 0.0012, 0.3343, 0.0547], ["N", 0.0, 0.5, 0.0677], ["N", 0.1667, 0.8333, 0.0677], ["N", 0.0, 0.0, 0.0677], ["N", 0.1667, 0.3333, 0.0677], ["N", 0.3333, 0.6667, 0.0677], ["N", 0.3333, 0.1667, 0.0677], ["N", 0.5, 0.5, 0.0677], ["N", 0.6667, 0.8333, 0.0677], ["N", 0.5, 0.0, 0.0677], ["N", 0.6667, 0.3333, 0.0677], ["N", 0.8333, 0.6667, 0.0677], ["N", 0.8333, 0.1667, 0.0677], ["Ga", 0.0, 0.5, 0.1087], ["Ga", 0.1667, 0.8333, 0.1087], ["Ga", 0.0, 0.0, 0.1087], ["Ga", 0.1667, 0.3333, 0.1087], ["Ga", 0.3333, 0.6667, 0.1087], ["Ga", 0.3333, 0.1667, 0.1087], ["Ga", 0.5, 0.5, 0.1087], ["Ga", 0.6667, 0.8333, 0.1087], ["Ga", 0.5, 0.0, 0.1087], ["Ga", 0.6667, 0.3333, 0.1087], ["Ga", 0.8333, 0.6667, 0.1087], ["Ga", 0.8333, 0.1667, 0.1087], ["N", 0.1667, 0.6667, 0.1221], ["N", 0.3333, 1.0, 0.1221], ["N", 0.1667, 0.1667, 0.1221], ["N", 0.3333, 0.5, 0.1221], ["N", 0.5, 0.8333, 0.1221], ["N", 0.5, 0.3333, 0.1221], ["N", 0.6667, 0.6667, 0.1221], ["N", 0.8333, 1.0, 0.1221], ["N", 0.6667, 0.1667, 0.1221], ["N", 0.8333, 0.5, 0.1221], ["N", 0.0, 0.8333, 0.1221], ["N", 1.0, 0.3333, 0.1221], ["Ga", 0.1667, 0.6667, 0.163], ["Ga", 0.3333, 1.0, 0.163], ["Ga", 0.1667, 0.1667, 0.163], ["Ga", 0.3333, 0.5, 0.163], ["Ga", 0.5, 0.8333, 0.163], ["Ga", 0.5, 0.3333, 0.163], ["Ga", 0.6667, 0.6667, 0.163], ["Ga", 0.8333, 1.0, 0.163], ["Ga", 0.6667, 0.1667, 0.163], ["Ga", 0.8333, 0.5, 0.163], ["Ga", 0.0, 0.8333, 0.163], ["Ga", 1.0, 0.3333, 0.163], ["N", 0.0, 0.5, 0.1764], ["N", 0.1667, 0.8333, 0.1764], ["N", 0.0, 0.0, 0.1764], ["N", 0.1667, 0.3333, 0.1764], ["N", 0.3333, 0.6667, 0.1764], ["N", 0.3333, 0.1667, 0.1764], ["N", 0.5, 0.5, 0.1764], ["N", 0.6667, 0.8333, 0.1764], ["N", 0.5, 0.0, 0.1764], ["N", 0.6667, 0.3333, 0.1764], ["N", 0.8333, 0.6667, 0.1764], ["N", 0.8333, 0.1667, 0.1764], ["Ga", 0.0, 0.5, 0.2174], ["Ga", 0.1667, 0.8333, 0.2174], ["Ga", 0.0, 0.0, 0.2174], ["Ga", 0.1667, 0.3333, 0.2174], ["Ga", 0.3333, 0.6667, 0.2174], ["Ga", 0.3333, 0.1667, 0.2174], ["Ga", 0.5, 0.5, 0.2174], ["Ga", 0.6667, 0.8333, 0.2174], ["Ga", 0.5, 0.0, 0.2174], ["Ga", 0.6667, 0.3333, 0.2174], ["Ga", 0.8333, 0.6667, 0.2174], ["Ga", 0.8333, 0.1667, 0.2174], ["N", 0.1667, 0.6667, 0.2307], ["N", 0.3333, 1.0, 0.2307], ["N", 0.1667, 0.1667, 0.2307], ["N", 0.3333, 0.5, 0.2307], ["N", 0.5, 0.8333, 0.2307], ["N", 0.5, 0.3333, 0.2307], ["N", 0.6667, 0.6667, 0.2307], ["N", 0.8333, 1.0, 0.2307], ["N", 0.6667, 0.1667, 0.2307], ["N", 0.8333, 0.5, 0.2307], ["N", 0.0, 0.8333, 0.2307], ["N", 1.0, 0.3333, 0.2307], ["H", 0.3333, 1.0, 0.2521], ["H", 0.1667, 0.1667, 0.2521], ["H", 0.3333, 0.5, 0.2521], ["H", 0.5, 0.8333, 0.2521], ["H", 0.6667, 0.6667, 0.2521], ["H", 0.6667, 0.1667, 0.2521], ["H", 0.8333, 0.5, 0.2521], ["H", 0.0, 0.8333, 0.2521], ["H", 1.0, 0.3333, 0.2521], ["O", 0.1724, 0.8019, 0.7984], ["O", 0.2263, 0.3454, 0.624], ["Nb", 0.6531, 0.4688, 0.754], ["O", 0.7234, 0.0136, 0.866], ["N", 0.6875, 0.4973, 0.6683], ["Nb", 0.957, 0.0125, 0.7431], ["Nb", 0.4089, 0.4638, 0.7], ["O", 0.6757, 0.3465, 0.9623], ["O", 0.1164, 0.0143, 0.6719], ["O", 0.2106, 0.5586, 0.667], ["Nb", 0.8332, 0.9761, 0.9407], ["N", 0.0851, 0.1732, 0.723], ["O", 0.5286, 0.8, 0.906], ["O", 0.6326, 0.0907, 0.909], ["Nb", 0.6811, 0.1332, 0.647], ["Nb", 0.1622, 0.8064, 0.8986], ["Be", 0.8417, 0.5548, 0.6895], ["Be", 0.8078, 0.92, 0.6379], ["O", 0.8731, 0.6528, 0.9619], ["O", 0.0191, 0.41, 0.752], ["N", 0.9798, 0.0176, 0.6279], ["O", 0.6837, 0.4796, 0.9192], ["N", 0.2643, 0.2976, 0.7704], ["O", 0.3881, 0.1669, 0.9615], ["O", 0.5257, 0.5009, 0.6206], ["O", 0.8885, 0.2486, 0.8522], ["Be", 0.45, 0.1982, 0.6408], ["O", 0.4408, 0.0612, 0.8554], ["Nb", 0.9773, 0.9343, 0.8355], ["O", 0.7599, 0.2986, 0.6676], ["O", 0.8235, 0.7008, 0.6257], ["O", 0.3079, 0.2828, 0.6817], ["Nb", 0.0273, 0.4357, 0.6645], ["O", 0.7836, 0.8387, 0.9152], ["Nb", 0.1316, 0.1689, 0.6503], ["O", 0.6656, 0.851, 0.6225], ["O", 0.6795, 0.2811, 0.8762], ["O", 0.5171, 0.9783, 0.6262], ["O", 0.5941, 0.6535, 0.6951], ["O", 0.9667, 0.6496, 0.9058], ["O", 0.7009, 0.027, 0.6745], ["Be", 0.6407, 0.3332, 0.6703], ["O", 0.0663, 0.7154, 0.7436], ["Nb", 0.018, 0.7981, 0.7746], ["Be", 0.3781, 0.4489, 0.633], ["Be", 0.8521, 0.0844, 0.796], ["O", 0.3461, 0.0825, 0.7977], ["O", 0.5099, 0.4124, 0.7214], ["O", 0.3789, 0.677, 0.9626], ["O", 0.278, 0.4692, 0.7226], ["Nb", 0.4071, 0.8017, 0.9336], ["O", 0.8719, 0.8678, 0.8666], ["O", 0.4471, 0.2495, 0.9079], ["Nb", 0.8599, 0.5321, 0.9332], ["Nb", 0.6344, 0.8483, 0.6963], ["O", 0.7151, 0.0591, 0.8092], ["O", 0.2053, 0.8196, 0.861], ["O", 0.7922, 0.83, 0.6642], ["Be", 0.3009, 0.7783, 0.7892], ["O", 0.7747, 0.4998, 0.7202], ["O", 0.4235, 0.5338, 0.6602], ["O", 0.1682, 0.0144, 0.8393], ["O", 0.448, 0.9573, 0.9627], ["Be", 0.3762, 0.1931, 0.6949], ["Nb", 0.5038, 0.1304, 0.8909], ["Be", 0.6874, 0.7548, 0.7714], ["Nb", 0.8046, 0.2183, 0.8857], ["O", 0.4878, 0.204, 0.6725], ["O", 0.5319, 0.294, 0.7679], ["N", 0.9828, 0.9834, 0.96], ["O", 0.5894, 0.2455, 0.6239], ["O", 0.1444, 0.3439, 0.9606], ["O", 0.9192, 0.1585, 0.9151], ["O", 0.4798, 0.4622, 0.9614], ["Nb", 0.6771, 0.8303, 0.8795], ["O", 0.3616, 0.972, 0.9159], ["O", 0.8362, 0.5276, 0.7694], ["O", 0.9294, 0.7855, 0.8122], ["O", 0.6767, 0.8849, 0.9639], ["O", 0.9368, 0.1313, 0.7688], ["O", 0.8216, 0.1678, 0.6229], ["Nb", 0.3221, 0.1668, 0.7625], ["O", 0.0395, 0.2574, 0.6658], ["O", 0.8462, 0.1679, 0.9648], ["O", 0.9892, 0.4793, 0.6288], ["N", 0.1153, 0.9831, 0.7632], ["Be", 0.4742, 0.7758, 0.7571], ["O", 0.3452, 0.137, 0.7251], ["Nb", 0.1379, 0.3202, 0.7477], ["O", 0.4909, 0.7892, 0.6665], ["Be", 0.5813, 0.9233, 0.8005], ["O", 0.1173, 0.8284, 0.6269], ["O", 0.4253, 0.8846, 0.8102], ["O", 0.5885, 0.7012, 0.8553], ["Be", 0.3619, 0.6461, 0.6553], ["O", 0.3095, 0.164, 0.6276], ["Be", 0.082, 0.9301, 0.9446], ["Nb", 0.3056, 0.955, 0.8263], ["O", 0.8485, 0.8144, 0.7631], ["O", 0.6078, 0.5947, 0.7672], ["O", 0.381, 0.6887, 0.6231], ["Be", 0.3434, 0.006, 0.9506], ["O", 0.1025, 0.9252, 0.9133], ["O", 0.3272, 0.7126, 0.7656], ["O", 0.1858, 0.9042, 0.9625], ["O", 0.9471, 0.7106, 0.6791], ["Be", 0.515, 0.8321, 0.6341], ["Nb", 0.6512, 0.6232, 0.6534], ["Nb", 0.9961, 0.8406, 0.6522], ["O", 0.9701, 0.466, 0.9615], ["Be", 0.8005, 0.0947, 0.8377], ["O", 0.6053, 0.8313, 0.7781], ["Nb", 0.9575, 0.5242, 0.7365], ["Nb", 0.5256, 0.3471, 0.9425], ["N", 0.9699, 0.4994, 0.6963], ["Nb", 0.9822, 0.3107, 0.9432], ["O", 0.8109, 0.9333, 0.7172], ["O", 0.9011, 0.3785, 0.9133], ["O", 0.5276, 0.8241, 0.726], ["O", 0.9244, 0.0624, 0.8223], ["N", 0.2319, 0.7018, 0.9181]]}, "definitions": "The barrier for holes is the channel's valence edge less the insulator's, and that for electrons is the insulator's conduction edge less the channel's. By our own rule, the glass's valence edge passes over one filled level for every 20 anions, which in oxides usually puts it 0.2 to 0.7 eV under the highest, and with nitrogen can put it further. Its conduction edge passes over up to as many empty levels that are spread over fewer than ten atoms.", "run_times": ["r²SCAN and HSE06 on the channel's crystal (4 atoms): 11 s on 16 vCPUs (Intel Xeon).", "melt, quench and vibrations of the glass with PET-MAD, 6 runs (112 atoms): 2,159 to 2,585 s each on 4 vCPUs (AMD EPYC).", "r²SCAN relaxation of the glass in the DFT code, 6 runs (112 atoms): 239 to 349 s each on 16 vCPUs (Intel Xeon).", "levels of the glass in the DFT code, once with HSE06 and twice with dielectric-dependent PBE0, 6 runs (112 atoms): 391 to 538 s each on 16 vCPUs (Intel Xeon).", "melt and quench of the insulator on the channel with PET-MAD, 10 runs (289 atoms): 562 to 2,590 s each on 16 vCPUs (AMD EPYC, Intel Xeon).", "r²SCAN relaxation of the stack in the DFT code, 10 runs (379 atoms): 465 to 917 s each on 16 vCPUs (Intel Xeon)."]}